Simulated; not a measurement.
{"formula": "La3PO3", "space_group": "C2/m", "property": "band gap", "method": {"name": "HSE06, without phonons or spin–orbit coupling, but for the values that name the coupling", "program": "dft", "known_error": "In our tests on 150 semiconductors to which it gave 1 to 4 eV, HSE06 missed the measured gap by 0.3 eV on average, and was up to about 1 eV too narrow in ionic ones."}, "notes": ["Coordinates of k are in the reciprocal axes of the conventional cell."], "structure": {"cell": {"a": 13.786, "b": 3.959, "c": 12.097, "beta": 118.63}, "sites": [["La", "4i", 0.1164, 0, 0.4542], ["La", "4i", 0.1286, 0, 0.8807], ["La", "4i", 0.3435, 0, 0.7921], ["P", "4i", 0.3707, 0, 0.3172], ["O", "4i", 0.0634, 0, 0.2097], ["O", "4i", 0.3126, 0, 0.5864], ["O", "4i", 0.3391, 0, 0.9923]], "relaxed_in": "r²SCAN", "starting_structure": "a calculated one from the Open Quantum Materials Database"}, "values": {"band_gap_eV": 1.88, "gap_type": "indirect", "valence_top_at": "Γ", "conduction_bottom_at": "zone-boundary point k = (1, 0, 0)", "least_direct_gap_eV": 1.97, "least_direct_gap_at": "zone-boundary point k = (1, 0, 0)", "band_gap_with_spin_orbit_eV": 1.88}, "ground_state": {"method": "r²SCAN", "program": "dft", "energy_above_hull_meV_per_atom": 50, "band_gap_eV": 1.45, "magnetic_order": "none"}, "notes_on_the_results": {"notes": ["Spin–orbit coupling doesn't change the gap in r²SCAN on this structure, and so is taken not to change HSE06's."]}, "run_times": {"this_property": ["HSE06 single point with band energies (14 atoms, 54 k-points, bands at 2 k-points): 28 s on 16 vCPUs (AMD EPYC).", "r²SCAN+SOC single point with band energies (14 atoms, 36 k-points, with a search for the band edges over many further k-points): 23 s on 16 vCPUs (AMD EPYC).", "Together these used 14 vCPU-minutes.", "Of these, the runs added for a study of the band edges with spin–orbit coupling (methods run: r²SCAN+SOC) used 6.1 vCPU-minutes.", "A calculation may also rest on runs that weren't added for it."]}}